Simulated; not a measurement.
{"material": "amorphous Y₆₂Mg₃₈ oxide", "family": "amorphous high-κ oxides", "design": {"base": "Y", "second": "Mg", "second_percent": 38, "third": null, "third_percent": 0, "fourth": null, "fourth_percent": 0, "nitrogen": 0}, "nominal_atomic_percent": {"Mg": 16.45, "O": 56.71, "Y": 26.84}, "method": "One cell of this glass, which learned potentials quenched from the melt and DFT then relaxed. One cell's values scatter about the glass's. Springs kept the hot anions from pairing. So fast a quench leaves more disorder than a real glass has, and the composition may really crystallise or unmix. VASP then calculated the cells in r²SCAN+rVV10 at one k-point, without spin. A cell counts as relaxed if no force is over 0.15 eV/Å. A learned potential proposes how the ions follow a strain or a field, and directions in which it slides are pinned. That can leave one cell's modulus a fifth too high. The moduli are Voigt's averages, an upper bound. Neighbours are counted within 1.32 times the cation's usual distance to its three nearest anions, and their means are over the cations. The mean bond length averages each kind of bond's median. The formation energy is from the elements' crystals and molecules, whose runs had their own cutoff and k-meshes, with no correction. The electrons' responses are plain r²SCAN's. The spectrum is of independent electrons on a finer mesh, with the empty bands raised by HSE06's shift. Tauc's line is fitted where α is 30,000 to 200,000 per cm, and no gap is given where it ends well below the cells' lowest transitions. The index is at 633 nm, from ε∞ in a finite field, with that spectrum's dispersion.", "check_against_measurements": {"summary": "Against measurements on dense films and bulk glasses of oxides and oxynitrides, this method's mean error, and its root-mean-square error in a change, were: density 1% low and 5% (45 cases); Young's modulus 18% low and 21% (29 cases); index 1% high and 3% (34 cases); dielectric constant κ 3% low and 37% (76 cases); Tauc gap 13% low and 23% (31 cases, and 1 with no value). Over amorphous materials of all sorts, they were 1% high and 2% for 50 bond lengths, and 1% high and 13% for 53 coordination numbers. No formation energy or thermal conductivity was compared.", "properties": {"density": {"bar": "met", "least_change_taken_as_resolved": "12%"}, "Young's modulus": {"bar": "missed, with an error in a change of 21% (23% among films), against a bar of 11% and 64% for predicting no change", "least_change_taken_as_resolved": "26%"}, "refractive index": {"bar": "missed, with an error in a change of 4.1% among films, against a bar of 3.5% and 19% for predicting no change", "least_change_taken_as_resolved": "7%"}, "dielectric constant κ": {"bar": "missed, with an error in a change of 37% (45% among films), against a bar of 15% and 90% for predicting no change", "least_change_taken_as_resolved": "57%"}, "Tauc gap": {"bar": "missed, with an error in a change of 23%, against a bar of 9% and 39% for predicting no change", "least_change_taken_as_resolved": "26%"}, "mean bond length": {"bar": "missed, with an error in a change of 2.7% among films, against a bar of 2% and 22% for predicting no change", "least_change_taken_as_resolved": "4%"}, "mean coordination number": {"bar": "missed, with an error in a change of 13% (15% among films), against a bar of 10% and 69% for predicting no change", "least_change_taken_as_resolved": "17%"}}}, "atoms_in_the_cell": {"Mg": 16, "O": 55, "Y": 26}, "density_g_per_cm3": 4.466, "youngs_modulus_gpa": 111.887, "mean_coordination": 5.405, "mean_bond_length_angstrom": 2.191, "formation_energy_ev_per_atom": -3.456, "static_dielectric_constant": 14.304, "refractive_index": 1.905, "tauc_gap_ev": 4.752, "bulk_modulus_gpa": 103.834, "shear_modulus_gpa": 42.368, "electronic_dielectric_constant": 3.53, "hse06_gap_between_levels_at_gamma_ev": 4.737, "failures": [], "structure_from_the_learned_potential": {"cubic_cell_side_angstrom": 11.01, "positions_angstrom": {"Mg": [[0.738, 1.176, 4.664], [5.052, 8.396, 11.006], [0.97, 9.018, 6.539], [2.186, 9.969, 0.531], [8.718, 1.253, 8.715], [3.473, 2.198, 0.886], [9.497, 1.153, 2.824], [8.267, 3.148, 0.197], [7.204, 0.674, 5.495], [7.524, 8.257, 2.037], [3.317, 3.128, 6.359], [1.955, 9.446, 3.892], [5.853, 5.366, 5.562], [5.779, 1.377, 10.589], [0.477, 3.851, 6.439], [10.421, 4.121, 9.144]], "O": [[10.052, 6.594, 2.303], [4.587, 6.676, 4.604], [9.484, 4.691, 10.816], [6.541, 7.158, 6.66], [3.273, 9.04, 10.212], [1.838, 8.768, 2.094], [2.308, 10.643, 6.95], [10.697, 2.108, 6.027], [2.013, 7.589, 7.641], [2.178, 1.096, 9.674], [1.854, 7.664, 4.699], [7.622, 9.86, 5.968], [5.635, 0.745, 4.297], [1.645, 4.75, 5.174], [7.661, 7.757, 3.924], [1.075, 5.068, 9.707], [6.959, 6.518, 1.32], [9.076, 10.104, 2.613], [10.275, 7.689, 5.71], [8.815, 7.557, 8.579], [8.233, 1.743, 4.17], [4.122, 6.821, 0.901], [0.36, 1.9, 2.863], [8.737, 8.568, 0.394], [7.137, 4.618, 7.036], [3.934, 9.535, 4.104], [4.581, 2.861, 10.427], [9.448, 5.082, 4.726], [0.253, 10.304, 0.153], [7.188, 3.906, 1.622], [6.191, 7.736, 9.577], [0.403, 10.244, 4.693], [9.955, 4.611, 7.36], [6.068, 9.325, 1.428], [4.375, 4.768, 6.756], [4.506, 1.781, 7.286], [7.668, 1.735, 7.083], [3.096, 0.417, 1.448], [10.426, 2.115, 9.321], [0.399, 7.464, 10.825], [6.822, 4.284, 4.347], [5.69, 10.644, 9.755], [4.212, 3.388, 2.313], [2.632, 1.959, 4.839], [8.489, 10.463, 9.391], [9.206, 1.513, 0.934], [6.25, 1.077, 1.413], [7.366, 2.118, 9.813], [3.848, 5.461, 9.531], [5.053, 9.762, 6.985], [1.824, 3.12, 7.586], [1.748, 3.244, 0.719], [6.674, 4.915, 9.83], [10.786, 10.097, 7.71], [1.686, 5.544, 2.559]], "Y": [[8.783, 6.379, 6.744], [8.027, 5.534, 2.995], [2.116, 3.411, 3.143], [6.911, 9.338, 8.232], [0.344, 1.487, 0.333], [3.24, 7.12, 2.801], [2.634, 3.55, 9.507], [8.658, 3.278, 5.756], [7.888, 10.721, 0.511], [3.958, 0.286, 5.685], [8.114, 6.554, 10.476], [5.855, 8.515, 5.145], [0.353, 5.391, 0.741], [6.197, 2.972, 8.16], [3.726, 10.643, 8.744], [10.196, 9.067, 9.438], [4.852, 10.723, 2.453], [2.315, 7.044, 9.693], [0.792, 1.052, 7.818], [9.292, 9.345, 4.751], [5.318, 4.928, 0.576], [5.609, 6.037, 8.365], [2.894, 6.345, 6.096], [6.277, 2.602, 3.086], [10.648, 8.684, 1.567], [0.185, 6.253, 4.202]]}}, "structure_relaxed_by_dft": {"cubic_cell_side_angstrom": 11.001, "positions_angstrom": {"Mg": [[0.724, 1.174, 4.642], [5.05, 8.36, 0.028], [0.984, 8.994, 6.536], [2.192, 9.963, 0.538], [8.701, 1.263, 8.702], [3.475, 2.206, 0.893], [9.479, 1.127, 2.812], [8.264, 3.14, 0.202], [7.202, 0.676, 5.492], [7.536, 8.268, 2.051], [3.302, 3.123, 6.348], [1.964, 9.434, 3.884], [5.848, 5.352, 5.563], [5.773, 1.396, 10.572], [0.481, 3.838, 6.425], [10.412, 4.126, 9.133]], "O": [[10.04, 6.614, 2.304], [4.585, 6.658, 4.605], [9.479, 4.68, 10.816], [6.523, 7.16, 6.663], [3.282, 9.031, 10.22], [1.85, 8.742, 2.086], [2.301, 10.624, 6.936], [10.685, 2.1, 6.016], [2.03, 7.584, 7.665], [2.174, 1.09, 9.656], [1.863, 7.665, 4.719], [7.609, 9.852, 5.973], [5.631, 0.748, 4.303], [1.661, 4.75, 5.178], [7.659, 7.742, 3.943], [1.081, 5.061, 9.708], [6.936, 6.53, 1.327], [9.041, 10.068, 2.611], [10.274, 7.679, 5.708], [8.798, 7.538, 8.571], [8.227, 1.735, 4.159], [4.088, 6.794, 0.889], [0.342, 1.907, 2.845], [8.732, 8.569, 0.381], [7.153, 4.623, 7.023], [3.934, 9.531, 4.101], [4.577, 2.875, 10.427], [9.461, 5.067, 4.702], [0.262, 10.296, 0.146], [7.185, 3.908, 1.619], [6.186, 7.733, 9.588], [0.392, 10.235, 4.633], [9.962, 4.618, 7.343], [6.054, 9.313, 1.443], [4.382, 4.742, 6.757], [4.49, 1.781, 7.289], [7.652, 1.746, 7.068], [3.079, 0.429, 1.457], [10.416, 2.119, 9.303], [0.376, 7.457, 10.808], [6.829, 4.28, 4.348], [5.699, 10.658, 9.73], [4.213, 3.393, 2.322], [2.617, 1.95, 4.829], [8.487, 10.456, 9.365], [9.187, 1.491, 0.922], [6.227, 1.087, 1.407], [7.359, 2.132, 9.8], [3.848, 5.453, 9.506], [5.04, 9.743, 6.979], [1.815, 3.113, 7.574], [1.756, 3.236, 0.724], [6.673, 4.915, 9.819], [10.777, 10.076, 7.689], [1.675, 5.536, 2.562]], "Y": [[8.775, 6.369, 6.731], [8.02, 5.535, 2.992], [2.107, 3.399, 3.13], [6.904, 9.33, 8.22], [0.342, 1.491, 0.324], [3.242, 7.098, 2.808], [2.635, 3.541, 9.491], [8.658, 3.275, 5.743], [7.854, 10.706, 0.482], [3.955, 0.29, 5.687], [8.106, 6.547, 10.477], [5.846, 8.508, 5.14], [0.344, 5.4, 0.743], [6.183, 2.986, 8.139], [3.721, 10.617, 8.735], [10.184, 9.047, 9.422], [4.843, 10.727, 2.452], [2.324, 7.031, 9.721], [0.788, 1.046, 7.806], [9.284, 9.337, 4.762], [5.311, 4.917, 0.578], [5.609, 6.044, 8.367], [2.898, 6.342, 6.112], [6.276, 2.602, 3.086], [10.639, 8.698, 1.568], [0.193, 6.253, 4.199]]}}, "run_times": ["melt and quench on the learned potential PET-MAD-S 1.6 (with VASP's single points, to correct its pressure), 6 runs (97 atoms): 4,344 to 6,273 s each on 4 vCPUs (AMD EPYC).", "r²SCAN+rVV10 relaxation in VASP, 6 runs (97 atoms): 397 to 1,404 s each on 16 vCPUs (AMD EPYC, Intel Xeon).", "r²SCAN response to a field in VASP, 4 runs (97 atoms): 1,897 to 2,351 s each on 16 vCPUs (AMD EPYC).", "r²SCAN+rVV10 force constants in VASP, 4 runs (97 atoms): 559 to 736 s each on 16 vCPUs (AMD EPYC).", "r²SCAN+rVV10 elastic constants in VASP, 6 runs (97 atoms): 929 to 1,913 s each on 16 vCPUs (AMD EPYC).", "HSE06 levels in VASP, 4 runs (97 atoms): 288 to 474 s each on 16 vCPUs (AMD EPYC).", "r²SCAN optical spectrum in VASP, 4 runs (97 atoms): 570 to 1,049 s each on 16 vCPUs (AMD EPYC)."]}